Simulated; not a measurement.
{"step": "H in the O vacancy → the vacancy + H on a nearby anion, in a cell of charge +1", "site": "a vacancy of O", "place": "1.3 Å into the amorphous In₃GaZn₂O₈ from interface 1, amorphous In₃GaZn₂O₈ under amorphous Al₂O₃", "stack": "amorphous Al₂O₃ on amorphous In₃GaZn₂O₈", "series": ["the reactions of one O vacancy (at O117, a vacancy of O) in a stack of amorphous Al₂O₃ on amorphous In₃GaZn₂O₈, by the reagent", "the step H in the O vacancy → the vacancy + H on a nearby anion, in a cell of charge +1, at the O vacancy of amorphous In₃GaZn₂O₈ in a stack of amorphous Al₂O₃ on amorphous In₃GaZn₂O₈, by its depth at interface 1, amorphous In₃GaZn₂O₈ under amorphous Al₂O₃", "H in the O vacancy → the vacancy + H on a nearby anion, in a cell of charge +1, at the vacancy that O117 leaves in a stack of amorphous Al₂O₃ on amorphous InGa₃Zn₂O₈, and in stacks made from the same glass, by the channel's share of In among In and Ga"], "model": "The clean cell has 270 atoms and is 11.0 × 11.0 Å in the plane. It repeats 15 Å of amorphous In₃GaZn₂O₈ and 12 Å of amorphous Al₂O₃, with no vacuum. The periodic stack has 15 Å of amorphous In₃GaZn₂O₈ and 12 Å of amorphous Al₂O₃, with two abrupt interfaces and no hydrogen. Both glasses were melted and quenched together, with walls to keep their cations from mixing, on the learned potential NEP89, and then annealed on the learned potential PET-MAD, while a restraint kept the layers from polarising along the normal. This one was chosen from 8 that r²SCAN relaxed, by their energies, gaps, built-in fields and odd coordinations. It was quenched as InGaZnO₄, and In then replaced half of the Ga, evenly in depth and on the sites with more neighbours. r²SCAN aged it by keeping whichever of 882 local disturbances lowered it, and relaxed its atoms and its period at a fixed area. The glass rearranged on that replacement, with atoms moving by up to 2.1 Å, so a site may have other neighbours than in the InGaZnO₄ stack. It is one model of many possible local structures.", "method": "Plane-wave PAW DFT in our DFT code, with waves that fade out about a cutoff of 510 eV and end at 561, the one k-point (¼, ¼, ¼) and 0.01 eV of Gaussian smearing. A model of springs sketched routes for this step, with its possible partners and the sides from which they meet. A learned potential followed those, and proposed 4 routes. The meta-GGA r²SCAN took a single point at each one's top, and relaxed the ends of each, with all atoms free in a fixed lattice. It ran a climbing-image nudged elastic band of five inner images on 2 of them, and the one with about the lowest top is given, with a preference for the named bonds and for low ends. The screened hybrid HSE06 then relaxed that route's ends and band again. The values in the double range-separated hybrid HISS are single points on HSE06's structures. A charge's periodic images are removed by this study's own solution of Komsa and Pasquarello's model for layered dielectrics. A band edge is the bulk's in the same functional, lined up by the potential in its layer. Every functional's start, top and end were solved with a search for lower electronic states. This is one step at one site of one model, and another mechanism can be lower. The energies have no vibrations, tunnelling or temperature.", "known_errors": "Against 10 measured activation energies of H₂'s reaction with dangling bonds and of the H's loss, with zero-point terms, HSE06 was 0.35 eV off on average (16% of their size). That missed our marks, but beat predicting no change between like cases. The others' mean misses were: HISS 0.36 eV (17%), r²SCAN 0.39 eV (18%). At the Si and Ge of a channel, its barriers counted from H₂ in the gas were on average 0.33 eV too low (21%), and its energies to free an H atom 0.48 eV too high (18%). Some of the measured barriers count from H₂ dissolved in the oxide, which could move that first error by 0.1 eV (6%) either way. Those are all in Si, SiGe, SiC or SiO₂, and no other material's, passivant's or step's energy was checked. In 162 cases drawn at random, a wider search from another seed found a top over 0.1 eV lower in r²SCAN for 11, by up to 1.05 eV (65% of its barrier). In 124 cases, VASP's r²SCAN barrier on the same structures differed by 0.01 eV on average (0.9%).", "notes": ["The two paths differ in whether Zn43–O85, O97–Al187, Al165–O222 and Al170–O222 change, so some of the functionals' spread may come from that."], "conventions": "The reaction energy is the end's less the start's. Each is this route's own local minimum, with the reactants or the products side by side, and their lowest form can lie well under it. Atoms keep their numbers in the clean stack, but for added ones and the site's own H, which follow those, and z runs across the layers. Each near atom is given in one periodic image, so a bond may cross the cell's edge. An IAO charge is an atom's charge in our DFT code's intrinsic atomic orbitals. This thin cell's gap is wider than the bulk's, so it can hold a carrier on atoms that it would leave in a thick layer.", "bonds_in_HSE06": {"broken": ["Ga8–H271", "In25–H271", "In40–O130", "Zn43–O85"], "formed": ["Ga8–In25", "Zn43–O104", "O130–H271"]}, "barrier_eV": {"HSE06": 1.38, "HISS": 1.58, "r²SCAN": 1.45}, "reverse_barrier_eV": {"HSE06": 1.0, "HISS": 1.1, "r²SCAN": 0.95}, "reaction_energy_eV": {"HSE06": 0.38, "HISS": 0.49, "r²SCAN": 0.5}, "agreement_of_the_functionals": {"spread_of_the_barrier": "0.20 eV, or 14% of HSE06's barrier", "all_give_the_reaction_energy_one_sign": true}, "paths": {"HSE06": {"distance_along_it_angstrom": [0.0, 1.0, 1.9, 2.81, 3.6, 4.52, 5.33], "uncorrected_energy_eV": [0.0, 0.19, 1.37, 0.96, 0.7, 0.46, 0.37], "lengths_angstrom": {"Ga8–In25": [3.22, 3.16, 2.98, 2.8, 2.71, 2.68, 2.7], "Ga8–H271": [1.66, 1.69, 1.82, 2.05, 2.23, 2.63, 2.9], "In25–H271": [2.1, 1.92, 2.19, 2.89, 3.58, 4.24, 4.48], "In31–H271": [3.13, 3.15, 2.67, 2.38, 2.45, 2.56, 2.58], "In40–O130": [2.32, 2.86, 3.3, 3.1, 2.95, 2.88, 3.03], "Zn43–O85": [2.12, 2.21, 2.24, 2.23, 2.23, 2.32, 2.82], "Zn43–O104": [2.63, 2.54, 2.52, 2.51, 2.5, 2.38, 2.13], "O130–H271": [2.8, 2.34, 1.31, 0.98, 0.97, 0.98, 1.02]}}, "r²SCAN": {"distance_along_it_angstrom": [0.0, 0.93, 1.92, 2.83, 3.73, 4.55, 5.38], "uncorrected_energy_eV": [0.0, 0.16, 1.43, 1.06, 0.69, 0.54, 0.48], "lengths_angstrom": {"Ga8–In25": [3.2, 3.15, 2.96, 2.78, 2.69, 2.68, 2.69], "Ga8–H271": [1.65, 1.68, 1.8, 2.02, 2.28, 2.57, 2.88], "In25–H271": [2.09, 1.96, 2.24, 2.97, 3.76, 4.23, 4.54], "In31–H271": [3.05, 3.11, 2.63, 2.38, 2.48, 2.56, 2.6], "In40–O130": [2.3, 2.7, 3.24, 3.05, 2.88, 2.74, 2.94], "Zn43–O104": [2.59, 2.53, 2.51, 2.51, 2.49, 2.42, 2.27], "O97–Al187": [2.07, 2.05, 2.06, 2.06, 2.07, 2.12, 2.39], "O130–H271": [2.81, 2.46, 1.32, 0.99, 0.97, 0.98, 1.03], "Al165–O222": [2.25, 2.26, 2.25, 2.27, 2.28, 2.36, 2.69], "Al170–O222": [2.64, 2.62, 2.62, 2.61, 2.6, 2.56, 2.26]}}}, "hydrogen's_vibrations_in_r²SCAN": {"moving_atoms_with_all_others_held": ["H271"], "harmonic_modes_per_cm": {"start": [759, 842, 1553], "top": ["1218i", 909, 1372], "end": [965, 1318, 2348]}, "zero_point_energy_to_add_eV": {"barrier": {"H": -0.054, "D": -0.038}, "reverse_barrier": {"H": -0.146, "D": -0.103}, "reaction_energy": {"H": 0.092, "D": 0.065}}}, "rates": {"about": "Estimates as (kT/h) exp(−barrier/kT), with any zero-point term above, and with no entropy or tunnelling. They are for atoms that already lie as at that end, so the supply of a reactant isn't in them. A barrier under 0.15 eV has none, nor has a path with no top between its ends, or an end that is held or that lies over a dip. The isotope ratio is from the harmonic partition functions of the modes above. An error of 0.1 eV is a factor of 18 at 125 °C, and of 6 at 400 °C.", "forward at 125 °C": {"log10_per_second": {"HSE06": -3.9, "HISS": -6.4, "r²SCAN": -4.8}, "spread_in_decades": 2.5, "rate_over_that_with_D_for_every_moving_H": 1.7}, "forward at 400 °C": {"log10_per_second": {"HSE06": 3.2, "HISS": 1.7, "r²SCAN": 2.7}, "spread_in_decades": 1.5, "rate_over_that_with_D_for_every_moving_H": 1.5}, "reverse at 125 °C": {"log10_per_second": {"HSE06": 2.1, "HISS": 0.8, "r²SCAN": 2.7}, "spread_in_decades": 1.9, "rate_over_that_with_D_for_every_moving_H": 3.5}, "reverse at 400 °C": {"log10_per_second": {"HSE06": 6.8, "HISS": 6.0, "r²SCAN": 7.1}, "spread_in_decades": 1.1, "rate_over_that_with_D_for_every_moving_H": 2.1}}, "electrons_in_HSE06": {"gap of amorphous In₃GaZn₂O₈, eV": 2.26, "start": {"iao_charges": {"H271": -0.19, "Ga8": 0.99, "In25": 1.27, "In31": 1.24, "O130": -0.87}}, "top": {"iao_charges": {"H271": 0.14, "Ga8": 0.9, "In25": 1.05, "In31": 1.24, "O130": -0.83}, "localised orbitals over the valence edge of amorphous In₃GaZn₂O₈": [{"eV": 1.04, "spin": "both", "filling": 1.0, "largest_shares": {"H271": 0.23, "O130": 0.18, "In25": 0.11, "Ga8": 0.09}}]}, "end": {"iao_charges": {"H271": 0.37, "Ga8": 0.76, "In25": 0.94, "In31": 1.26, "O130": -0.78}, "localised orbitals over the valence edge of amorphous In₃GaZn₂O₈": [{"eV": 1.28, "spin": "both", "filling": 1.0, "largest_shares": {"Ga8": 0.24, "In25": 0.23, "O204": 0.08, "O225": 0.07}}]}}, "ends_in_HSE06": {"start": [{"atom": "H271", "bonds_angstrom": {"Ga8": 1.662, "In25": 2.1}, "bond_angles_degrees": [117.3]}, {"atom": "Ga8", "bonds_angstrom": {"H271": 1.662, "O253": 1.8, "O204": 1.823, "O83": 1.827}, "bond_angles_degrees": [98.5, 100.6, 101.8, 109.8, 119.4, 124.9]}, {"atom": "In25", "bonds_angstrom": {"H271": 2.1, "O106": 2.102, "O229": 2.105, "O122": 2.11, "O225": 2.15}}, {"atom": "In31", "bonds_angstrom": {"O130": 1.984, "O70": 2.04, "O112": 2.07, "O206": 2.139}, "bond_angles_degrees": [86.8, 98.3, 102.5, 110.7, 113.6, 141.2]}, {"atom": "O130", "bonds_angstrom": {"Al149": 1.744, "In31": 1.984, "In40": 2.324}, "bond_angles_degrees": [92.5, 122.3, 126.6]}], "end": [{"atom": "H271", "bonds_angstrom": {"O130": 1.024}}, {"atom": "Ga8", "bonds_angstrom": {"O83": 1.841, "O253": 1.874, "O204": 1.883, "In25": 2.701}, "bond_angles_degrees": [88.0, 94.3, 95.7, 103.6, 109.8, 161.1]}, {"atom": "In25", "bonds_angstrom": {"O122": 2.193, "O225": 2.263, "O229": 2.266, "O106": 2.301, "Ga8": 2.701}}, {"atom": "In31", "bonds_angstrom": {"O70": 2.009, "O112": 2.027, "O130": 2.045, "O206": 2.235}, "bond_angles_degrees": [84.8, 95.4, 97.7, 103.1, 127.5, 133.5]}, {"atom": "O130", "bonds_angstrom": {"H271": 1.024, "Al149": 1.795, "In31": 2.045}, "bond_angles_degrees": [109.8, 121.2, 124.6]}]}, "near_atoms_in_HSE06_angstrom": {"start": {"H271": [0.06, -0.77, 0.09], "O130": [0.59, 1.77, -0.96], "Ga8": [1.69, -0.51, 0.22], "In25": [-1.04, -0.89, 1.88], "Al149": [0.71, 2.23, 0.72], "O204": [1.72, 0.93, 1.34], "O106": [-2.35, 0.41, 0.87], "In31": [-1.15, 1.39, -1.83], "O253": [2.86, -0.59, -1.14], "O134": [-0.79, 2.52, 1.6], "O83": [2.24, -2.0, 1.13], "O218": [0.66, -0.61, -3.13], "O225": [-0.74, -2.96, 1.4], "O70": [-2.23, -0.16, -2.61], "Al179": [-2.65, 2.27, 0.83], "O112": [-2.3, 2.79, -0.83], "O105": [1.5, 3.74, 0.43], "Ga7": [-0.28, -3.94, -0.14], "O78": [2.52, 1.84, -3.05], "Ga18": [3.72, 0.88, -1.9], "O246": [3.66, 2.19, -0.59], "O206": [-0.8, 2.0, -3.85], "In40": [2.14, 3.38, -1.61], "In30": [1.15, 1.07, -4.39], "Zn43": [-4.27, -0.25, -2.55], "In36": [-2.48, 0.86, -4.69], "O104": [-4.17, -2.78, -3.27], "O85": [5.34, 1.34, -2.76]}, "top, those over 0.1 Å from the start": {"H271": [0.0, 0.0, 0.0], "O130": [0.18, 1.17, -0.57], "Ga8": [1.69, -0.59, 0.36], "In25": [-0.91, -0.88, 1.78], "Al149": [0.67, 2.09, 0.86], "O204": [1.85, 0.93, 1.4], "In31": [-1.36, 1.42, -1.81], "O134": [-0.7, 2.42, 1.93], "O83": [2.26, -2.12, 1.14], "Al179": [-2.76, 2.25, 0.88], "O112": [-2.32, 2.86, -0.73], "O105": [1.25, 3.64, 0.29], "O78": [2.28, 1.88, -2.85], "Ga18": [3.61, 0.95, -1.82], "O246": [3.62, 2.3, -0.56], "O206": [-0.87, 2.02, -3.78], "In40": [2.22, 3.56, -1.59], "Zn43": [-4.36, -0.35, -2.57], "O85": [5.2, 1.35, -2.76]}, "end, those over 0.1 Å from the start": {"H271": [1.02, 1.48, -1.59], "O130": [0.32, 1.43, -0.84], "Ga8": [1.44, -0.64, 0.34], "In25": [-0.88, -0.91, 1.7], "Al149": [0.66, 2.12, 0.78], "O106": [-2.37, 0.47, 0.62], "In31": [-1.55, 1.2, -1.63], "O253": [2.67, -0.52, -1.07], "O218": [0.68, -0.74, -3.26], "O225": [-0.79, -3.14, 1.37], "O70": [-2.28, -0.41, -2.58], "O112": [-2.4, 2.84, -0.8], "O105": [1.32, 3.67, 0.35], "O78": [2.02, 1.85, -2.64], "Ga18": [3.55, 0.97, -1.74], "O246": [3.62, 2.34, -0.53], "O206": [-1.0, 1.9, -3.68], "In40": [2.25, 3.67, -1.52], "In30": [0.98, 1.06, -4.31], "Zn43": [-4.25, -0.77, -2.61], "O85": [5.0, 1.43, -2.82]}}, "other_routes_in_r²SCAN": ["Its top lies 0.14 eV over the given one's."], "run_times": ["r²SCAN relaxation in our DFT code (270 atoms): 64 s on 16 vCPUs (AMD EPYC).", "r²SCAN single point with a search for lower states in our DFT code, 4 runs (270 atoms): 129 to 231 s each on 16 vCPUs (AMD EPYC).", "sketches of the reaction's routes from a model of springs: 5 s on 2 vCPUs (AMD EPYC).", "searches for saddles and their ends with a learned potential, and not DFT (270 atoms): 51 s on one shared H100.", "r²SCAN single point in our DFT code, 4 runs (270 atoms): 59 to 77 s each on 16 vCPUs (AMD EPYC).", "r²SCAN relaxation of a reaction's end in our DFT code, 8 runs (270 atoms): 90 to 272 s each on 16 vCPUs (AMD EPYC, Intel Xeon).", "r²SCAN elastic band in our DFT code, 2 runs (270 atoms): 1,289 to 2,199 s each on 16 vCPUs (AMD EPYC, Intel Xeon).", "HSE06 relaxation in our DFT code (270 atoms): 32 s on one H200.", "HSE06 single point with a search for lower states in our DFT code (270 atoms): 598 s on 32 vCPUs (AMD EPYC).", "HSE06 relaxation of a reaction's end in our DFT code, 2 runs (270 atoms): 14 to 23 s each on one H200.", "HSE06 elastic band in our DFT code (270 atoms): 104 s on one H200.", "HSE06 single point with a search for lower states in our DFT code, 2 runs (270 atoms): 38 to 41 s each on one H200.", "HSE06 single point with a search for lower states in our DFT code (270 atoms): 40 s on one H100.", "HISS single point with a search for lower states in our DFT code, 3 runs (270 atoms): 64 to 95 s each on one H200.", "HISS single point with a search for lower states in our DFT code (270 atoms): 909 s on 32 vCPUs (Intel Xeon).", "r²SCAN displacements of hydrogen in our DFT code, 3 runs (270 atoms): 205 to 284 s each on 16 vCPUs (AMD EPYC)."]}